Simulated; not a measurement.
{"formula": "BaGd2Se4", "space_group": "Pnma", "property": "lattice thermal conductivity", "of": {"temperature_K": 600}, "method": {"name": "the phonons' Boltzmann equation with three-phonon, four-phonon and isotope scattering but none by spins, and wave-like tunnelling between branches, on forces from r²SCAN+rVV10", "program": "The DFT code, phono3py 4.13 and FourPhonon 1.3, with our own scripts for the force constants", "known_error": "In our test of r²SCAN near 300 K on 44 crystals that are bonded in three dimensions, it lay typically 13% above single crystals' measured values and 50% above polycrystals', and one in ten was off by a factor of 2. None of those was a metal or a magnet, or held hydrogen."}, "notes": ["The crystal is taken as perfectly ordered, and any mixing of its elements on one kind of site, as in a solid solution, would usually lower the conductivity, and greatly if their masses differ widely.", "The conductivity is a mean over directions, for the perfect lattice as it is at 0 K, whether or not that survives to this temperature.", "The force constants were fitted to the forces in 50 randomly displaced supercells, with Born charges found by perturbation theory with PBEsol, on the crystal as relaxed in that.", "The strongest bonds set the cubic forces' share, which says little of a loosely held atom.", "The carriers' medians are weighted by the heat that each mode carries, and that of the free path needn't be the product of the other two. These medians follow whichever modes still carry the heat, so more scattering can raise them.", "The carriers' speed along a direction is only its part that way, and the figures that name no direction are of the mean.", "Branches are counted from the lowest at each wavevector.", "The phonons' mesh has 195 wavevectors, and a listed mode's share of the heat is that of all its equivalent wavevectors together. The modes nearest Γ also stand for the longer waves that the mesh misses, so their shares, and those of the lowest frequencies, depend on the mesh.", "Tunnelling between branches is in the conductivity, and is left out of the shares of the heat and of the medians.", "An element's sites are numbered in the order in which the structure lists them.", "The heat capacity and the diffusivity too are the vibrations' alone.", "Wavevectors q are in the reciprocal axes of the conventional cell.", "The remaining notes are on the crystal's structure and ground state.", "The gap in r²SCAN+rVV10 is typically 20 to 30% too narrow, by our tests.", "r²SCAN+rVV10 can choose the wrong magnetic order, or give one to a crystal that really has none."], "caution": "The crystal's structure or ground state is in some doubt; see the notes after the results.", "values": {"conductivity_W_per_m_K": 1.1, "conductivity_by_axis_W_per_m_K": {"a": 0.77, "b": 1.7, "c": 0.94}, "isotopically_pure_conductivity_W_per_m_K": 1.2, "conductivity_in_100_nm_grains_W_per_m_K": 0.97, "conductivity_by_axis_within_one_100_nm_grain_W_per_m_K": {"a": 0.65, "b": 1.5, "c": 0.78}, "frequency_below_which_heat_is_carried_in_100_nm_grains_cm-1": {"50%": 44, "90%": 102}, "percent_of_heat_by_the_lowest_three_branches_in_100_nm_grains": 39, "lattice_thermal_diffusivity_mm2_per_s": 0.81, "isochoric_heat_capacity_MJ_per_m3_K": 1.41, "heat_carriers": {"median_free_path_nm": 12, "median_speed_km_per_s": 1.8, "median_lifetime_ps": 6.2, "percent_of_heat_capacity_that_carries_half_the_heat": 1.2}, "heat_carriers_along_the_best_direction": {"median_speed_km_per_s": 1.3, "median_lifetime_ps": 4.7, "percent_of_heat_capacity_that_carries_half_the_heat": 1.6}, "heat_carriers_along_the_worst_direction": {"median_speed_km_per_s": 1.2, "median_lifetime_ps": 8.3, "percent_of_heat_capacity_that_carries_half_the_heat": 0.46}, "frequency_below_which_heat_is_carried_cm-1": {"50%": 39, "90%": 94}, "percent_of_heat_by_frequency_cm-1": {"0 to 20": 17, "20 to 40": 34, "40 to 60": 24, "60 to 80": 11, "80 to 100": 5, "100 to 120": 4, "120 to 140": 2, "over 140": 4}, "percent_of_heat_by_branch": {"1": 16, "2": 17, "3": 13, "4": 8, "5": 6, "6": 4, "7 to 84": 36}, "modes_that_carry_the_most_heat": [{"branch": 3, "at": "q = (0, 1/13, 0)", "equivalent_wavevectors": 2, "frequency_cm-1": 24, "speed_km_per_s": 3.9, "lifetime_ps": 32, "percent_of_heat": 4.8}, {"branch": 2, "at": "q = (0, 1/13, 1/3)", "equivalent_wavevectors": 4, "frequency_cm-1": 20, "speed_km_per_s": 2.0, "lifetime_ps": 34, "percent_of_heat": 2.5}, {"branch": 3, "at": "q = (1/5, 1/13, 0)", "equivalent_wavevectors": 4, "frequency_cm-1": 30, "speed_km_per_s": 3.7, "lifetime_ps": 11, "percent_of_heat": 2.4}, {"branch": 5, "at": "q = (0, 1/13, 1/3)", "equivalent_wavevectors": 4, "frequency_cm-1": 38, "speed_km_per_s": 3.8, "lifetime_ps": 8.0, "percent_of_heat": 2.1}, {"branch": 2, "at": "q = (1/5, 1/13, 1/3)", "equivalent_wavevectors": 8, "frequency_cm-1": 22, "speed_km_per_s": 1.9, "lifetime_ps": 17, "percent_of_heat": 2.1}, {"branch": 6, "at": "q = (1/5, 1/13, 1/3)", "equivalent_wavevectors": 8, "frequency_cm-1": 41, "speed_km_per_s": 3.1, "lifetime_ps": 6.5, "percent_of_heat": 2.0}, {"branch": 4, "at": "q = (1/5, 0, 1/3)", "equivalent_wavevectors": 4, "frequency_cm-1": 33, "speed_km_per_s": 3.1, "lifetime_ps": 11, "percent_of_heat": 2.0}, {"branch": 4, "at": "q = (0, 0, 1/3)", "equivalent_wavevectors": 2, "frequency_cm-1": 29, "speed_km_per_s": 3.3, "lifetime_ps": 14, "percent_of_heat": 2.0}], "heat_capacity_weighted_anharmonic_linewidth_percent_of_frequency": 3.0, "cubic_forces_at_classical_thermal_displacements_percent_of_harmonic": 26, "four_phonon_percent_of_heat_carrying_phonons_scattering": 11, "tunnelling_percent_of_conductivity": 18}, "structure": {"cell": {"a": 12.75, "b": 4.224, "c": 15.203}, "sites": [["Ba", "4c", 0.2423, 0.25, 0.1632], ["Gd", "4c", 0.0682, 0.25, 0.3917], ["Gd", "4c", 0.0786, 0.25, 0.8993], ["Se", "4c", 0.0838, 0.25, 0.5786], ["Se", "4c", 0.2921, 0.25, 0.8326], ["Se", "4c", 0.3713, 0.25, 0.5245], ["Se", "4c", 0.4782, 0.25, 0.283]], "relaxed_in": "r²SCAN+rVV10", "starting_structure": "a calculated one from the Materials Project"}, "ground_state": {"method": "r²SCAN+rVV10", "program": "dft", "energy_above_hull_meV_per_atom": 0, "magnetic_order": "ferrimagnetic", "kind_of_order_is_decided_in_this_method": false}, "notes_on_the_results": {"notes": ["The forces are those of the ferrimagnetic state that was calculated, at 0 K. Its spins then have less symmetry than the crystal, so the fit averages the force constants over their domains, and misses the harmonic forces by 0.2%. Heat that the spins carry is left out, and so is their scattering of phonons. That scattering would lower the lattice's part, above all where the spins are disordered. In our test at 300 K, MnF₂, MnO and MnTe, and NiO and Fe₂O₃ with a U, came out at 0.7 to 1.4 times their measured conductivities, but Cr₂O₃ at 3.4 times.", "The conductivity would be 11% higher without four-phonon scattering, and 1% lower in the relaxation-time approximation.", "Our own correction for the longest sound waves, which phono3py's mesh samples poorly, gives 11% of the conductivity.", "The grains' walls are taken to scatter every phonon. The conductivity in grains includes 0.21 W/(m K) of tunnelling, which was calculated again with the walls' scattering added to the modes' widths. The values by axis within one grain include tunnelling.", "Tunnelling isn't calculated again for the mean values without four-phonon scattering and with one isotope of each element, but is held at 0.21 W/(m K).", "By the fitted force constants, the lowest optical mode at Γ is 32 cm⁻¹, moving the atoms mostly along a, with 47% of its kinetic energy on Gd (31% on Gd1 and 16% on Gd2), 38% on Se (14% on Se4) and 15% on Ba; and the lowest mode of the waves that double the cell, at q = (0, 0, 1/2), is 19 cm⁻¹, moving the atoms mostly along a, with 42% of its kinetic energy on Gd (23% on Gd1 and 19% on Gd2), 41% on Se (11% on Se4 and 11% on Se1) and 17% on Ba. Under 40 cm⁻¹ the fit can be off by tens of cm⁻¹, and can hide a weak instability. A mode can be low because its atoms are heavy, so these shares needn't show which atom is held most loosely.", "A separate calculation of its harmonic spectrum, by frozen waves, found no imaginary mode at its own wavevectors.", "The remaining notes are on the crystal's structure and ground state.", "The magnetic order is undecided, since the lowest states are too close to rank with confidence.", "The gap depends on the order: in r²SCAN+rVV10 and on the same k-points, another state, with opposed spins and no net moment, has a gap that is 0.09 eV wider."]}, "run_times": {"this_property": ["Drawing of randomly displaced supercells: 3 s on 4 vCPUs (AMD EPYC).", "r²SCAN+rVV10 single point, 54 runs (spin-polarised): from 71 s (84 atoms, 4 k-points) to 13 min (140 atoms, 2×2×2 k-mesh) on 16 vCPUs, summing to 3.1 h.", "PBEsol single point (28 atoms, 12 k-points, spin-polarised): 73 s on 4 vCPUs (Intel Xeon).", "PBEsol single point (28 atoms, 60 k-points, spin-polarised): 2.1 min on 16 vCPUs (Intel Xeon).", "PBEsol relaxation (28 atoms, 12 k-points, spin-polarised, 6 steps): 80 s on 16 vCPUs (Intel Xeon).", "PBEsol single point with band energies, 2 runs (28 atoms, 60 k-points, spin-polarised): 2.0 min (bands at 5 k-points) and 4.3 min (bands at 52 k-points) on 16 vCPUs (Intel Xeon).", "PBEsol DFPT permittivity and Born charges with their ground state (28 atoms, 36 k-points, further k-points of its own for the field's response, spin-polarised): 23 min on 16 vCPUs (Intel Xeon).", "phono3py and FourPhonon, phonon Boltzmann transport with three-phonon scattering and randomly sampled four-phonon processes, after a fit of force constants to given forces (28 atoms, 195 three-phonon q-points): 5.9 min on 16 vCPUs (AMD EPYC).", "Together these used 60 vCPU-hours."]}}